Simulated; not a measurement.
{"formula": "Sn5S6", "space_group": "C2/m", "property": "band gap", "method": {"name": "HSE06, without phonons or spin–orbit coupling, but for the values that name the coupling", "program": "dft", "known_error": "In our tests HSE06 closed several narrow gaps, of up to 0.3 eV, and an optical one of 0.75 eV. A zero can also be false where the real crystal has a lower symmetry."}, "notes": ["The calculation keeps the crystal's symmetry, so it could miss a gap that needs orbitals or charges to order, or atoms to pair."], "caution": "The crystal's structure or ground state is in some doubt; see the notes after the results.", "values": {"band_gap_eV": 0.0, "band_gap_with_spin_orbit_eV": 0.0}, "structure": {"cell": {"a": 6.912, "b": 11.819, "c": 6.898, "beta": 108.46}, "sites": [["Sn", "2a", 0, 0, 0], ["Sn", "4g", 0, 0.3348, 0], ["Sn", "4h", 0, 0.164, 0.5], ["S", "4i", 0.2309, 0, 0.7343], ["S", "8j", 0.2372, 0.1715, 0.2404]], "relaxed_in": "r²SCAN+rVV10", "starting_structure": "a calculated one from the Alexandria database"}, "ground_state": {"method": "r²SCAN+rVV10", "program": "dft", "energy_above_hull_meV_per_atom": 91, "band_gap_eV": 0.0, "band_gap_with_spin_orbit_eV": 0.0, "magnetic_order": "none"}, "notes_on_the_results": {"notes": ["When HSE06 is made self-consistent with spin–orbit coupling, there is still no gap.", "The remaining notes are on the crystal's structure and ground state.", "Started from a learned potential's guess instead, DFT relaxes the crystal into another form, with space group C2/m and 25.90 Å³ per atom, which is 16 meV per atom lower, and which the energy above the hull doesn't count."]}, "run_times": {"this_property": ["HSE06 single point with band energies (11 atoms, 63 k-points, bands at 12 k-points): 3.4 min on 16 vCPUs (Intel Xeon).", "r²SCAN+SOC single point with band energies (11 atoms, 96 k-points, with a search for the band edges over many further k-points): 37 s on 16 vCPUs (AMD EPYC).", "HSE06+SOC single point with band energies (11 atoms, 63 k-points, bands at 4 k-points): 9.0 min on 32 vCPUs (AMD EPYC).", "r²SCAN single point (11 atoms, 32 k-points): 8 s on 4 vCPUs (AMD EPYC).", "r²SCAN single point (11 atoms, 360 k-points): 9 s on 16 vCPUs (AMD EPYC).", "r²SCAN single point with band energies (11 atoms, 192 k-points, bands at 244 k-points): 10 s on 16 vCPUs (AMD EPYC).", "Together these used 6.0 vCPU-hours."]}}